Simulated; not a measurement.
{"formula": "Ir2O5", "space_group": "C2/c", "property": "orbital make-up of the electronic states", "method": {"name": "r²SCAN, with Löwdin's projections of the states", "program": "our DFT code", "known_error": "In our tests on 61 crystals, our DFT code and VASP agreed within 0.05 eV on a centre and 1 point on a share nine times in ten, but another choice of orbitals often changes a share by 10 to 60% of itself, and typically moves a centre by 0.1 eV, or by 0.3 for an early metal's d and 0.7 for a metal's p."}, "notes": ["Our DFT code projects the states on free atoms' orbitals, made orthogonal by Löwdin's method, and our own script averages over energy, so counts and shares are approximate.", "A shell's centre is the mean energy of the middle 80% of its filled states, over all its element's atoms, and its marks are the means around their 10% and 90% points. Its count includes its share of the bonds, so a formally empty shell has one too.", "What a shell has below the lowest energy that is counted, as in the 2s bands of N, O and F, is left out, so its count can be short.", "Energies are from the Fermi level, and states are counted down to −12 eV. A shell may have gaps between its marks, so its centre is a mean and needn't be a level. Weight in a distant band can pull a mark far out, and the centre too.", "Densities of states are of both spins, and are converged to about 5%, except beside narrow peaks and in dips. Those at the Fermi level are averaged over about 0.1 eV, so beside a steep edge they take in its tail.", "The rest of the states lies in shells that aren't named, such as most elements' outer s, or in no orbital, as between the atoms. Most metals' empty p shells aren't projected on, so their neighbours' counts and shares take in part of that weight.", "These states are calculated without spin–orbit coupling, which would split Ir 5d.", "The remaining notes are on the crystal's structure and ground state.", "Without a U, r²SCAN can turn an insulating oxide or halide with moments into a metal.", "r²SCAN can give a metal moments that are too large, or that the real one lacks, and can choose the wrong order."], "values": {"filled_shells": {"Ir 5d": {"electrons_per_atom": 6.4, "centre_eV": -4.41, "lower_mark_eV": -8.3, "upper_mark_eV": -0.7}, "O 2p": {"electrons_per_atom": 4.7, "centre_eV": -4.84, "lower_mark_eV": -8.2, "upper_mark_eV": -1.5}}, "states_at_the_fermi_level_per_eV_per_atom": 0.4, "mean_states_per_eV_per_atom_in_ranges_from_the_fermi_level": {"−1.5 to 0 eV": 0.55, "−0.3 to 0 eV": 0.36, "0 to 0.3 eV": 0.63, "0 to 1.5 eV": 0.38}, "shares_at_the_fermi_level_percent": {"O 2p": 49, "Ir 5d": 48, "the rest": 2}, "states_at_the_fermi_level_per_eV_per_atom_of_its_element": {"Ir 5d": 0.68, "O 2p": 0.28}}, "structure": {"cell": {"a": 12.176, "b": 4.695, "c": 5.263, "beta": 99.89}, "sites": [["Ir", "8f", 0.141, 0.2386, 0.2908], ["O", "4e", 0, 0.4294, 0.25], ["O", "8f", 0.0911, 0.0699, 0.9652], ["O", "8f", 0.2022, 0.4234, 0.6272]], "relaxed_in": "r²SCAN", "starting_structure": "a calculated one from the Alexandria database"}, "ground_state": {"method": "r²SCAN", "program": "our DFT code", "energy_above_hull_meV_per_atom": 64, "magnetic_order": "antiferromagnetic"}, "notes_on_the_results": {"notes": ["Within 1.5 eV of the Fermi level the density of states, per eV and atom and averaged over about 0.1 eV, is highest (0.77) at +0.25 eV. It stays above half of that from −0.03 to +0.88 eV. Within 1.5 eV of the Fermi level it is lowest (0.000) at the upper end of that range."]}, "run_times": {"this_property": ["Our DFT code, r²SCAN single point with density of states (14 atoms, 448 k-points, 2,925-point k-mesh for the density of states, spin-polarised): 2.8 min on 16 vCPUs (AMD EPYC)."]}}